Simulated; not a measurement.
{"formula": "C9H14N2O6", "space_group": "P2_1", "property": "spin–orbit splittings at the band edges", "method": {"name": "r²SCAN with spin–orbit coupling", "program": "dft", "known_error": "In our tests on 11 semiconductors with no atom heavier than tellurium, r²SCAN's split-off energies were typically 5% under the measured ones (in Carrier and Wei, arXiv:cond-mat/0403409), while its gaps are usually too narrow, and its spin splittings have had only one test against measurement (Sakano et al., arXiv:1205.3005)."}, "notes": ["The bands, and so the gap, were made self-consistent with spin–orbit coupling, with no atom moved.", "Coordinates of k are in the reciprocal axes of the conventional cell.", "The remaining notes are on the crystal's structure and ground state.", "In a crystal of molecules, the gap in r²SCAN+rVV10 was typically 35 to 45% narrower than by G₀W₀ in our tests."], "values": {"r²SCAN_gap_without_the_coupling_eV": 4.74, "r²SCAN_gap_with_the_coupling_eV": 4.74, "valence_top_at": "zone-boundary point k = (0.5, 0, 0)", "conduction_bottom_at": "near k = (0, 0.42, 0.5)", "valence_spin_splitting_meV": 0, "valence_spin_splitting_coefficient_α_eV_Å": "under 0.05", "conduction_spin_splitting_meV": 0}, "structure": {"cell": {"a": 7.57, "b": 6.807, "c": 10.41, "beta": 103.92}, "sites": [["C", "2a", 0.013, 0, 0.0386], ["C", "2a", 0.0112, 0.9502, 0.5845], ["C", "2a", 0.0227, 0.4807, 0.5482], ["C", "2a", 0.218, 0.0397, 0.0833], ["C", "2a", 0.2766, 0.9587, 0.5295], ["C", "2a", 0.2947, 0.8912, 0.7654], ["C", "2a", 0.3183, 0.8427, 0.115], ["C", "2a", 0.4743, 0.9543, 0.5409], ["C", "2a", 0.4781, 0.3813, 0.8465], ["H", "2a", 0.0779, 0.4344, 0.3497], ["H", "2a", 0.1482, 0.4891, 0.6233], ["H", "2a", 0.1636, 1.0088, 0.3281], ["H", "2a", 0.177, 0.6462, 0.1784], ["H", "2a", 0.1961, 0.8917, 0.8259], ["H", "2a", 0.2032, 0.2832, 0.1701], ["H", "2a", 0.2613, 0.1097, 0.0013], ["H", "2a", 0.2891, 0.7539, 0.0248], ["H", "2a", 0.2747, 0.4639, 0.9172], ["H", "2a", 0.3996, 0.0008, 0.8004], ["H", "2a", 0.3584, 0.7471, 0.7688], ["H", "2a", 0.4664, 0.3242, 0.4035], ["H", "2a", 0.4615, 0.5824, 0.4031], ["H", "2a", 0.5023, 0.95, 0.443], ["O", "2a", 0.048, 0.4612, 0.0829], ["O", "2a", 0.0773, 0.5056, 0.875], ["O", "2a", 0.2643, 0.1579, 0.1984], ["O", "2a", 0.267, 0.7448, 0.2194], ["O", "2a", 0.3863, 0.3591, 0.7341], ["O", "2a", 0.415, 0.4409, 0.9471], ["N", "2a", 0.1433, 0.986, 0.4208], ["N", "2a", 0.1973, 0.9361, 0.6306]], "relaxed_in": "r²SCAN+rVV10", "starting_structure": "a measured one from the Crystallography Open Database"}, "ground_state": {"method": "r²SCAN+rVV10", "program": "dft", "energy_above_hull_meV_per_atom": 175, "magnetic_order": "none"}, "notes_on_the_results": {"notes": ["Without the coupling, the valence edge at the zone-boundary point k = (0.5, 0, 0) has three levels within 271 meV. With it, the second pair of levels there lies 201 meV lower than the first, and the third 271 meV lower. The closest fit to one threefold level has a split-off energy of under 1 meV. That doesn't count as a value, since unrelated levels can fit so small an energy by chance.", "Without the coupling, the conduction edge isn't a threefold level that lies clear of the other bands, so it gets no split-off energy.", "Spins at the valence edge: the band's two branches lie within 1 meV of each other. Near the zone-boundary point k = (0.5, 0, 0) they have no splitting that is linear in k, or one with a coefficient under 0.05 eV Å.", "Spins at the conduction edge: the band's two branches lie within 1 meV of each other. The edge lies 0.077 Å⁻¹ from the zone-boundary point k = (0, 0.5, 0.5), where time reversal makes them meet, and 2.9 meV lower than the band there. That is more than the splitting, so the edge has been moved by something else, and no linear coefficient describes it."]}, "run_times": {"this_property": ["r²SCAN single point, 2 runs (62 atoms): 9 s (18 k-points) and 20 s (72 k-points) on 16 vCPUs (AMD EPYC).", "r²SCAN single point with band energies, 2 runs (62 atoms, 18 k-points): 21 s (bands at 31 k-points) and 28 s (bands at 56 k-points) on 16 vCPUs (AMD EPYC).", "r²SCAN+SOC single point with band energies (62 atoms, 18 k-points, with a search for the band edges over many further k-points): 2.2 min on 16 vCPUs (AMD EPYC).", "Together these used 56 vCPU-minutes."]}}